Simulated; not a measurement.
{"formula": "C5H6N2O5", "space_group": "P-1", "property": "spin–orbit splittings at the band edges", "method": {"name": "r²SCAN with spin–orbit coupling", "program": "dft", "known_error": "In our tests on 11 semiconductors with no atom heavier than tellurium, r²SCAN's split-off energies were typically 5% under the measured ones (in Carrier and Wei, arXiv:cond-mat/0403409), while its gaps are usually too narrow, and its spin splittings have had only one test against measurement (Sakano et al., arXiv:1205.3005)."}, "notes": ["The bands, and so the gap, were made self-consistent with spin–orbit coupling, with no atom moved.", "The crystal has an inversion, which with time reversal keeps every level twofold, so no band's spins are split.", "Coordinates of k are in the reciprocal axes of the conventional cell.", "The remaining notes are on the crystal's structure and ground state.", "In a crystal of molecules, the gap in r²SCAN+rVV10 was typically 35 to 45% narrower than by G₀W₀ in our tests."], "values": {"r²SCAN_gap_without_the_coupling_eV": 2.73, "r²SCAN_gap_with_the_coupling_eV": 2.73, "valence_top_at": "zone-boundary point k = (0, 0.5, 0)", "conduction_bottom_at": "zone-boundary point k = (0.5, 0.5, 0)", "valence_spin_splitting_meV": 0, "valence_spin_splitting_coefficient_α_eV_Å": 0, "conduction_spin_splitting_meV": 0, "conduction_spin_splitting_coefficient_α_eV_Å": 0}, "structure": {"cell": {"a": 5.796, "b": 6.561, "c": 9.29, "alpha": 76.93, "beta": 73.27, "gamma": 70.72}, "sites": [["C", "2i", 0.0089, 0.0154, 0.2362], ["C", "2i", 0.0433, 0.141, 0.0984], ["C", "2i", 0.1732, 0.71, 0.9502], ["C", "2i", 0.2166, 0.8441, 0.2968], ["C", "2i", 0.436, 0.8237, 0.7075], ["H", "2i", 0.0591, 0.4601, 0.753], ["H", "2i", 0.2058, 0.5277, 0.5843], ["H", "2i", 0.2282, 0.1283, 0.0251], ["H", "2i", 0.2435, 0.064, 0.5653], ["H", "2i", 0.4394, 0.4011, 0.1191], ["H", "2i", 0.4281, 0.2943, 0.7406], ["O", "2i", 0.1684, 0.588, 0.0746], ["O", "2i", 0.1685, 0.7353, 0.4205], ["O", "2i", 0.2227, 0.4629, 0.687], ["O", "2i", 0.3543, 0.2002, 0.3778], ["O", "2i", 0.4397, 0.8249, 0.2066], ["N", "2i", 0.2226, 0.9678, 0.6701], ["N", "2i", 0.4004, 0.7087, 0.8512]], "relaxed_in": "r²SCAN+rVV10", "starting_structure": "a measured one from the Crystallography Open Database"}, "ground_state": {"method": "r²SCAN+rVV10", "program": "dft", "energy_above_hull_meV_per_atom": 97, "magnetic_order": "none"}, "notes_on_the_results": {"notes": ["Without the coupling, neither edge is a threefold level that lies clear of the other bands, so no split-off energy is given.", "The remaining notes are on the crystal's structure and ground state.", "Its volume ends 8% smaller than in the measured structure from which it began. The calculation leaves out thermal and zero-point expansion."]}, "run_times": {"this_property": ["r²SCAN single point, 2 runs (36 atoms): 4 s (32 k-points) and 9 s (140 k-points) on 16 vCPUs (AMD EPYC).", "r²SCAN single point with band energies, 3 runs (36 atoms, 32 k-points): from 8 s (bands at 60 k-points) to 19 s (bands at 132 k-points) on 16 vCPUs, summing to 36 s.", "r²SCAN+SOC single point with band energies (36 atoms, 32 k-points, with a search for the band edges over many further k-points): 13 s on 16 vCPUs (AMD EPYC).", "Together these used 17 vCPU-minutes."]}}